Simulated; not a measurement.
{"formula": "Ag2Au3Sn", "space_group": "Cmmm", "property": "orbital make-up of the electronic states", "method": {"name": "r²SCAN, with Löwdin's projections of the states", "program": "our DFT code", "known_error": "In our tests on 61 crystals, our DFT code and VASP agreed within 0.05 eV on a centre and 1 point on a share nine times in ten, but another choice of orbitals often changes a share by 10 to 60% of itself, and typically moves a centre by 0.1 eV, or by 0.3 for an early metal's d and 0.7 for a metal's p."}, "notes": ["Our DFT code projects the states on free atoms' orbitals, made orthogonal by Löwdin's method, and our own script averages over energy, so counts and shares are approximate.", "A shell's centre is the mean energy of the middle 80% of its filled states, over all its element's atoms, and its marks are the means around their 10% and 90% points. Its count includes its share of the bonds, so a formally empty shell has one too.", "Energies are from the Fermi level, and states are counted down to −12 eV, or −17 for Sn 5s and Sn 5p. A shell may have gaps between its marks, so its centre is a mean and needn't be a level. Weight in a distant band can pull a mark far out, and the centre too.", "Densities of states are of both spins, and are converged to about 5%, except beside narrow peaks and in dips. Those at the Fermi level are averaged over about 0.1 eV, so beside a steep edge they take in its tail.", "These states are calculated without spin–orbit coupling, which would split Au 5d and Sn 5p."], "caution": "Some of these results are doubtful; see the notes after them.", "values": {"filled_shells": {"Ag 4d": {"electrons_per_atom": 9.9, "centre_eV": -4.76, "lower_mark_eV": -6.2, "upper_mark_eV": -3.2}, "Au 5d": {"electrons_per_atom": 9.7, "centre_eV": -4.58, "lower_mark_eV": -6.2, "upper_mark_eV": -3.0}, "Sn 5s": {"electrons_per_atom": 1.7, "centre_eV": -7.4, "lower_mark_eV": -10.1, "upper_mark_eV": -1.5}, "Sn 5p": {"electrons_per_atom": 2.9, "centre_eV": -4.03, "lower_mark_eV": -7.1, "upper_mark_eV": -0.6}}, "states_at_the_fermi_level_per_eV_per_atom": 0.28, "mean_states_per_eV_per_atom_in_ranges_from_the_fermi_level": {"−1.5 to 0 eV": 0.32, "−0.3 to 0 eV": 0.28, "0 to 0.3 eV": 0.29, "0 to 1.5 eV": 0.28}, "shares_at_the_fermi_level_percent": {"Sn 5p": 32, "Au 5d": 14, "Ag 4d": 6, "Sn 5s": 6, "the rest": 43}, "states_at_the_fermi_level_per_eV_per_atom_of_its_element": {"Ag 4d": 0.05, "Au 5d": 0.079, "Sn 5s": 0.094, "Sn 5p": 0.54}}, "structure": {"cell": {"a": 4.291, "b": 12.927, "c": 3.981}, "sites": [["Ag", "4i", 0, 0.3301, 0], ["Au", "2c", 0.5, 0, 0.5], ["Au", "4j", 0, 0.1701, 0.5], ["Sn", "2a", 0, 0, 0]], "relaxed_in": "r²SCAN", "starting_structure": "a calculated one from the Alexandria database"}, "ground_state": {"method": "r²SCAN", "program": "our DFT code", "energy_above_hull_meV_per_atom": 59, "magnetic_order": "none"}, "notes_on_the_results": {"notes": ["Within 1.5 eV of the Fermi level the density of states, per eV and atom and averaged over about 0.1 eV, is highest (0.37) at −1.15 eV. Within 1.5 eV of the Fermi level it is lowest (0.26) at +0.65 eV.", "The rest of the states lies in shells that aren't named, such as most elements' outer s, or in no orbital, as between the atoms. At the Fermi level it is so large that the named shells are a poor description. Most metals' empty p shells aren't projected on, so their neighbours' counts and shares take in part of that weight."]}, "run_times": {"this_property": ["Our DFT code, r²SCAN single point with density of states (6 atoms, 9×9×9 k-mesh, 4,352-point k-mesh for the density of states): 34 s on 16 vCPUs (Intel Xeon)."]}}